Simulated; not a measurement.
{"formula": "TiNiAuAl", "space_group": "F-43m", "property": "optical response and colour of a metal", "method": {"name": "r²SCAN", "program": "dft", "known_error": "In our tests on 21 metals, its reflectance near 633 nm missed the measured one by 4 percentage points in the median, but by 19 to 28 in copper, TiN and AuAl₂, and in an earlier test by 38 in VN."}, "notes": ["The spectrum is that of independent particles, without local fields or spin–orbit coupling. The free electrons' damping isn't calculated, but taken as 0.1 eV. The transitions between bands are smeared by 0.1 eV, and their lifetimes, which would smooth peaks and dips, are left out.", "A reflectance is a flat surface's at normal incidence, and the colour is that of its mirror reflection in daylight. They and ε are means over polarisations. The film is free-standing and has that mean ε, and the sunlight is AM1.5G. The sphere is far smaller than the wavelength, and a value for a range is a mean over photon energy. The dip is the lowest clear local minimum from 390 to 750 nm, and its place is only rough.", "r²SCAN puts the filled d bands of Au too high, so any transitions from them begin too low, in a true metal by some tenths of an eV.", "The lowest plasmon is taken as the first energy at which ε₁ rises through zero with an ε₂ under 2, or under 5 if that zero is sharp. The strongest peak of energy loss can lie far higher. Over 8 eV ε₁ often grazes zero, so the plasmon can be many eV wide, and another zero could have counted. Its energy hasn't been tested against measurement."], "structure": {"cell": {"a": 6.154}, "sites": [["Ti", "4a", 0, 0, 0], ["Ni", "4c", 0.25, 0.25, 0.25], ["Au", "4d", 0.75, 0.75, 0.75], ["Al", "4b", 0.5, 0.5, 0.5]], "relaxed_in": "r²SCAN", "starting_structure": "a calculated one from the Alexandria database"}, "values": {"unscreened_plasma_energy_of_free_electrons_eV": 4.5, "lowest_plasmon_eV": 14.38, "interband_onset_eV": null, "reflectance_percent": {"450 nm": 51, "550 nm": 43, "633 nm": 43, "650 nm": 42}, "permittivity_at_633_nm": {"ε1": 6.9, "ε2": 14}, "dip_in_reflectance": {"wavelength_nm": 690, "reflectance_percent": 41}, "interband_ε2": {"0.5 eV": 33, "0.75 eV": 36, "1 eV": 30, "1.25 eV": 16, "1.5 eV": 12, "2 eV": 14, "3 eV": 17, "5 eV": 8.8}, "colour_CIELAB": {"L*": 71, "a*": 3, "b*": -7, "C*": 8}, "sunlight_absorbed_by_an_opaque_piece_percent": 48, "daylight_through_a_10_nm_film_percent": 30, "absorption_of_a_small_sphere_in_water_um2_per_um3": {"400 to 700 nm": 11, "700 to 1350 nm": 8.0}, "mean_interband_ε2_from_800_to_2500_nm": 26}, "ground_state": {"method": "r²SCAN", "program": "dft", "energy_above_hull_meV_per_atom": 105, "magnetic_order": "none"}, "notes_on_the_results": {"notes": ["The mean ε₁ first rises through zero at 1.46 eV, but with an ε₂ of 13 that is too damped to count as a plasmon. The lowest zero that is sharp, or has little loss, is the plasmon at 14.38 eV.", "Up to 8 eV, the mean ε₂ of the transitions between bands has local peaks of 37 at 0.7 eV, 21 at 2.8 eV and 10 at 6.2 eV. It is already over 1 at 0.3 eV, the lowest energy that is looked at, so no onset is given. A clear window, in which it stays under 1 just above the plasmon, is looked for only where the plasmon lies under 5 eV.", "Between 0.5 and 5 eV, a small sphere of it in water absorbs with its most prominent peak at 4.52 eV, where its cross-section for each volume is 59 μm² per μm³ and ε is −1.2 + 7.5i. The sphere's plasmon needs ε₁ near −3.5 and a small ε₂."]}, "run_times": {"this_property": ["r²SCAN single point with independent-particle optics (4 atoms, 1,024 k-points, 56 bands, k·p interpolation between the k-points): 38 s on 4 vCPUs (Intel Xeon)."]}}